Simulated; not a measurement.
{"formula": "BiInAl2Se6", "space_group": "C2/c", "property": "refractive index and optical absorption", "method": {"name": "r²SCAN+rVV10 by independent particles, moved to HSE06's gap, without excitons, local fields, phonons or spin–orbit coupling", "program": "dft", "known_error": "In our tests on 54 crystals with direct gaps over 1.2 eV, it missed the refractive index measured below the gap by 3% on average, while Abbe numbers were about a quarter too high, and absorption near the edge was often only half the measured."}, "notes": ["If p, d or f levels of Bi form a band edge, spin–orbit coupling mixes them, which can brighten a weak or forbidden transition, though not one that parity forbids, and can shrink the spread between polarisations.", "The onsets share the error of HSE06's gap. In our tests on 150 semiconductors to which it gave 1 to 4 eV, HSE06 missed the measured gap by 0.3 eV on average, and was up to about 1 eV too narrow in ionic ones.", "Coordinates of k are in the reciprocal axes of the conventional cell."], "caution": "Some of these results are doubtful; see the notes after them.", "values": {"refractive_index_at_long_wavelengths": 2.89, "electronic_permittivity": 8.36, "refractive_index_at_589_nm": 3.45, "refractive_index_at_589_nm_by_polarisation": {"at 16° from c": 3.27, "along b": 3.36, "at 27° from a": 3.69}, "birefringence_at_long_wavelengths": 0.093, "birefringence_at_589_nm": 0.413, "abbe_number": null, "onset_of_direct_absorption_at_1_per_μm_eV": 2.09, "onset_above_band_gap_eV": 0.45, "onset_of_direct_absorption_at_10_per_μm_eV": 2.31, "direct_absorption_at_589_nm_per_μm": 1.2, "efficiency_of_an_ideal_solar_cell_0.5_μm_thick_by_direct_absorption_percent": 15.4}, "structure": {"cell": {"a": 12.865, "b": 12.206, "c": 6.841, "beta": 101.76}, "sites": [["Bi", "4e", 0, 0.1012, 0.25], ["In", "4e", 0, 0.7186, 0.25], ["Al", "8f", 0.1868, 0.4138, 0.2966], ["Se", "8f", 0.1224, 0.0978, 0.655], ["Se", "8f", 0.1321, 0.2537, 0.1039], ["Se", "8f", 0.1387, 0.4205, 0.6169]], "relaxed_in": "r²SCAN+rVV10", "starting_structure": "a calculated one from the Alexandria database"}, "ground_state": {"method": "r²SCAN+rVV10", "program": "dft", "energy_above_hull_meV_per_atom": 56, "magnetic_order": "none"}, "notes_on_the_results": {"notes": ["Every transition is moved up by 0.44 eV, which makes the least direct gap 2.06 eV, as in HSE06. The band gap in HSE06 is 1.65 eV, and without phonons nothing is absorbed between the two.", "The transition across r²SCAN+rVV10's least direct gap, at a point near k = (0.67, 0, −0.4), is weak: its Kane energy 2|p|²/m is 0.30 eV, as a mean over polarisations. The first transition at that point whose mean Kane energy is 1 eV or more lies 0.98 eV higher.", "Some polarisation reaches 1 per μm at 2.06 eV, and at 2.22 eV all of them do, a spread of 0.16 eV. The first polarisation lies nearly perpendicular to the bc plane and the last at 11° from c, 86° apart.", "Up to 9 eV, the mean ε₂, smoothed by 0.1 eV, has a peak of 14 at 4.1 eV.", "Light of 589 nm lies above the direct gap, so the index there is the real part of a complex one, which we haven't tested and which can change fast with the wavelength. The mean index rises by 0.3128 from 656 to 486 nm, for an Abbe number of 7.8, which doesn't count, since the crystal absorbs at or near those wavelengths.", "Sunlight (AM1.5G) offers 24.2 mA/cm² above the band gap of 1.65 eV, of which a film 500 nm thick on a mirror, with no reflection at its front, absorbs 12.6 by direct transitions. With only the radiative loss of a perfect absorber with that gap, a film's efficiency would be 15.4%. With so indirect a gap a real film also absorbs with a phonon's help, as silicon does, and could be far more efficient.", "Spin–orbit coupling, which is left out, narrows the least direct gap by 0.27 eV, and may move the onsets by as much. The absorption at 589 nm could then be much stronger.", "The remaining notes are on the crystal's structure and ground state.", "Spin–orbit coupling narrows the gap in r²SCAN+rVV10 little, if at all. In our tests on such compounds of Pb, Bi or Po, that gap was typically 20 to 30% narrower than HSE06's, which may itself be too wide."]}, "run_times": {"this_property": ["HSE06 single point with band energies (20 atoms, 36 k-points, bands at 7 k-points): 47 s on 32 vCPUs (AMD EPYC).", "r²SCAN+rVV10 single point with independent-particle optics (20 atoms, 36 k-points, 225 bands, k·p interpolation between the k-points): 47 s on 16 vCPUs (AMD EPYC).", "r²SCAN+rVV10 single point with independent-particle optics (20 atoms, 36 k-points, 1 k-point for the optics, 36 empty bands): 21 s on 16 vCPUs (AMD EPYC).", "Together these used 43 vCPU-minutes."]}}